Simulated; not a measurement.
{"formula": "CuZrF6·4H2O", "space_group": "P2_1/c", "property": "infrared spectrum", "method": {"name": "r²SCAN+rVV10, from the harmonic vibrations at Γ and the Born charges, with those charges from Berry phases, and with the electronic permittivity in HSE06", "program": "dft", "known_error": "In our tests of r²SCAN on 200 measured infrared and Raman lines of 41 crystals, half of the frequencies were within 1.6% and nine in ten within 7%, soft ones worst, but no intensity was compared with a measurement; none of those tests was on a magnet."}, "notes": ["In our tests HSE06's electronic permittivity was 5% below the measured one in MnO, and 7 to 25% below PBEsol+U's in four oxides.", "By symmetry, the optical modes are 27Ag + 27Bg, seen in Raman spectra alone; and 32Au + 31Bu, seen in infrared spectra alone.", "Only a few kinds of bond are examined in naming a mode's motion, so it may also stretch others.", "The lines are at their harmonic, transverse frequencies. Stability away from Γ wasn't calculated. Intensities are areas, averaged over directions and for a mole of the formula as it's written. A relative one has the largest as 100, and is null where symmetry forbids the line. Brackets give the direction of the field that is absorbed. Only the main shares of the kinetic energy are given.", "Harmonic stretches of bonds to H lie several per cent above the real ones.", "The remaining notes are on the crystal's structure and ground state.", "Without a U, the gap in r²SCAN+rVV10 of a compound with moments on an open d shell can be several times too narrow.", "r²SCAN+rVV10 can choose the wrong magnetic order, or give one to a crystal that really has none."], "caution": "Some of these results are doubtful; see the notes after them.", "structure": {"cell": {"a": 5.457, "b": 9.867, "c": 7.473, "beta": 104.26}, "sites": [["Cu", "2a", 0, 0, 0], ["Zr", "2d", 0.5, 0, 0.5], ["O", "4e", 0.1179, 0.1596, 0.8887], ["O", "4e", 0.2491, 0.6214, 0.4302], ["H", "4e", 0.2139, 0.22, 0.9843], ["H", "4e", 0.2214, 0.1485, 0.7995], ["H", "4e", 0.2252, 0.6322, 0.2968], ["H", "4e", 0.238, 0.7125, 0.4796], ["F", "4e", 0.2574, 0.0617, 0.2704], ["F", "4e", 0.2375, 0.6245, 0.0626], ["F", "4e", 0.3825, 0.1553, 0.6363]], "relaxed_in": "r²SCAN+rVV10", "starting_structure": "a calculated one from the Materials Project"}, "values": {"infrared_active_lines": 63, "strongest_line_cm-1": 3445, "its_intensity_km_per_mol": 2797, "total_intensity_km_per_mol": 14420, "highest_polar_longitudinal_frequency_cm-1": 3577, "lines": [{"frequency_cm-1": 43, "symmetry": "Ag", "relative_intensity": null, "raman_active": true, "kinetic_energy": "F 78%, O 19%"}, {"frequency_cm-1": 49, "symmetry": "Bu (⊥ b)", "relative_intensity": 0, "raman_active": false, "kinetic_energy": "Zr 26%, Cu 25%, F 24%"}, {"frequency_cm-1": 51, "symmetry": "Au (∥ b)", "relative_intensity": 0, "raman_active": false, "kinetic_energy": "F 34%, Zr 32%, Cu 20%"}, {"frequency_cm-1": 60, "symmetry": "Au (∥ b)", "relative_intensity": 0, "raman_active": false, "kinetic_energy": "Zr 34%, F 34%, Cu 18%"}, {"frequency_cm-1": 67, "symmetry": "Bg", "relative_intensity": null, "raman_active": true, "kinetic_energy": "F 87%"}, {"frequency_cm-1": 72, "symmetry": "Bg", "relative_intensity": null, "raman_active": true, "kinetic_energy": "F 74%, O 22%"}, {"frequency_cm-1": 75, "symmetry": "Ag", "relative_intensity": null, "raman_active": true, "kinetic_energy": "F 63%, O 32%"}, {"frequency_cm-1": 80, "symmetry": "Au (∥ b)", "relative_intensity": 0, "raman_active": false, "kinetic_energy": "F 51%, O 24%, Cu 16%"}, {"frequency_cm-1": 91, "symmetry": "Ag", "relative_intensity": null, "raman_active": true, "kinetic_energy": "F 64%, O 30%"}, {"frequency_cm-1": 98, "symmetry": "Au (∥ b)", "relative_intensity": 0, "raman_active": false, "kinetic_energy": "F 51%, Cu 26%, O 15%"}, {"frequency_cm-1": 98, "symmetry": "Bu (⊥ b)", "relative_intensity": 0, "raman_active": false, "kinetic_energy": "F 64%, O 16%"}, {"frequency_cm-1": 110, "symmetry": "Bu (⊥ b)", "relative_intensity": 0, "raman_active": false, "kinetic_energy": "F 58%, O 16%"}, {"frequency_cm-1": 113, "symmetry": "Bu (⊥ b)", "relative_intensity": 1, "raman_active": false, "kinetic_energy": "F 55%, O 20%"}, {"frequency_cm-1": 118, "symmetry": "Au (∥ b)", "relative_intensity": 0, "raman_active": false, "kinetic_energy": "F 45%, Cu 21%, O 17%"}, {"frequency_cm-1": 121, "symmetry": "Bu (⊥ b)", "relative_intensity": 1, "raman_active": false, "kinetic_energy": "F 44%, Cu 38%"}, {"frequency_cm-1": 127, "symmetry": "Bg", "relative_intensity": null, "raman_active": true, "kinetic_energy": "F 84%"}, {"frequency_cm-1": 127, "symmetry": "Au (∥ b)", "relative_intensity": 0, "raman_active": false, "kinetic_energy": "F 74%, Cu 17%"}, {"frequency_cm-1": 131, "symmetry": "Bg", "relative_intensity": null, "raman_active": true, "kinetic_energy": "O 61%, F 31%", "motion": "shifts H₂O groups"}, {"frequency_cm-1": 138, "symmetry": "Ag", "relative_intensity": null, "raman_active": true, "kinetic_energy": "F 48%, O 46%"}, {"frequency_cm-1": 139, "symmetry": "Bu (⊥ b)", "relative_intensity": 0, "raman_active": false, "kinetic_energy": "F 66%, Cu 16%"}, {"frequency_cm-1": 148, "symmetry": "Bu (⊥ b)", "relative_intensity": 2, "raman_active": false, "kinetic_energy": "F 34%, Cu 33%, Zr 15%"}, {"frequency_cm-1": 150, "symmetry": "Au (∥ b)", "relative_intensity": 0, "raman_active": false, "kinetic_energy": "F 49%, Cu 32%"}, {"frequency_cm-1": 155, "symmetry": "Au (∥ b)", "relative_intensity": 0, "raman_active": false, "kinetic_energy": "F 46%, Zr 20%, O 17%"}, {"frequency_cm-1": 160, "symmetry": "Bg", "relative_intensity": null, "raman_active": true, "kinetic_energy": "O 65%, F 27%", "motion": "shifts H₂O groups"}, {"frequency_cm-1": 164, "symmetry": "Au (∥ b)", "relative_intensity": 1, "raman_active": false, "kinetic_energy": "O 46%, F 35%"}, {"frequency_cm-1": 169, "symmetry": "Ag", "relative_intensity": null, "raman_active": true, "kinetic_energy": "O 56%, F 36%", "motion": "shifts H₂O groups"}, {"frequency_cm-1": 169, "symmetry": "Bu (⊥ b)", "relative_intensity": 0, "raman_active": false, "kinetic_energy": "F 35%, O 30%, Zr 26%"}, {"frequency_cm-1": 182, "symmetry": "Bu (⊥ b)", "relative_intensity": 6, "raman_active": false, "kinetic_energy": "F 61%, Zr 17%"}, {"frequency_cm-1": 184, "symmetry": "Au (∥ b)", "relative_intensity": 0, "raman_active": false, "kinetic_energy": "F 63%"}, {"frequency_cm-1": 184, "symmetry": "Bg", "relative_intensity": null, "raman_active": true, "kinetic_energy": "O 51%, F 42%", "motion": "shifts H₂O groups"}, {"frequency_cm-1": 191, "symmetry": "Ag", "relative_intensity": null, "raman_active": true, "kinetic_energy": "F 54%, O 41%"}, {"frequency_cm-1": 192, "symmetry": "Au (∥ b)", "relative_intensity": 0, "raman_active": false, "kinetic_energy": "O 33%, Cu 27%, F 23%"}, {"frequency_cm-1": 208, "symmetry": "Bu (⊥ b)", "relative_intensity": 0, "raman_active": false, "kinetic_energy": "O 53%, F 36%", "motion": "shifts H₂O groups"}, {"frequency_cm-1": 212, "symmetry": "Bu (⊥ b)", "relative_intensity": 2, "raman_active": false, "kinetic_energy": "F 48%, O 35%"}, {"frequency_cm-1": 218, "symmetry": "Ag", "relative_intensity": null, "raman_active": true, "kinetic_energy": "F 85%"}, {"frequency_cm-1": 222, "symmetry": "Au (∥ b)", "relative_intensity": 0, "raman_active": false, "kinetic_energy": "F 52%, O 29%"}, {"frequency_cm-1": 224, "symmetry": "Bg", "relative_intensity": null, "raman_active": true, "kinetic_energy": "F 80%, O 16%"}, {"frequency_cm-1": 227, "symmetry": "Ag", "relative_intensity": null, "raman_active": true, "kinetic_energy": "F 70%, O 28%"}, {"frequency_cm-1": 235, "symmetry": "Au (∥ b)", "relative_intensity": 6, "raman_active": false, "kinetic_energy": "F 56%, Zr 22%, O 18%"}, {"frequency_cm-1": 235, "symmetry": "Bg", "relative_intensity": null, "raman_active": true, "kinetic_energy": "F 60%, O 34%"}, {"frequency_cm-1": 236, "symmetry": "Bu (⊥ b)", "relative_intensity": 0, "raman_active": false, "kinetic_energy": "F 45%, O 19%, Cu 18%"}, {"frequency_cm-1": 247, "symmetry": "Ag", "relative_intensity": null, "raman_active": true, "kinetic_energy": "F 71%, O 25%"}, {"frequency_cm-1": 254, "symmetry": "Bg", "relative_intensity": null, "raman_active": true, "kinetic_energy": "F 64%, O 30%"}, {"frequency_cm-1": 263, "symmetry": "Bu (⊥ b)", "relative_intensity": 3, "raman_active": false, "kinetic_energy": "O 57%, F 26%", "motion": "shifts H₂O groups"}, {"frequency_cm-1": 268, "symmetry": "Au (∥ b)", "relative_intensity": 1, "raman_active": false, "kinetic_energy": "O 63%, F 18%", "motion": "shifts H₂O groups"}, {"frequency_cm-1": 282, "symmetry": "Ag", "relative_intensity": null, "raman_active": true, "kinetic_energy": "O 68%, F 21%", "motion": "shifts H₂O groups"}, {"frequency_cm-1": 283, "symmetry": "Au (∥ b)", "relative_intensity": 0, "raman_active": false, "kinetic_energy": "O 70%", "motion": "shifts H₂O groups"}, {"frequency_cm-1": 290, "symmetry": "Bu (⊥ b)", "relative_intensity": 0, "raman_active": false, "kinetic_energy": "O 57%, F 19%", "motion": "shifts H₂O groups"}, {"frequency_cm-1": 297, "symmetry": "Bg", "relative_intensity": null, "raman_active": true, "kinetic_energy": "O 60%, F 33%", "motion": "shifts H₂O groups"}, {"frequency_cm-1": 335, "symmetry": "Ag", "relative_intensity": null, "raman_active": true, "kinetic_energy": "O 83%", "motion": "shifts H₂O groups"}, {"frequency_cm-1": 344, "symmetry": "Bg", "relative_intensity": null, "raman_active": true, "kinetic_energy": "O 81%", "motion": "shifts H₂O groups"}, {"frequency_cm-1": 426, "symmetry": "Ag", "relative_intensity": null, "raman_active": true, "kinetic_energy": "O 71%, F 24%", "motion": "shifts H₂O groups"}, {"frequency_cm-1": 430, "symmetry": "Bg", "relative_intensity": null, "raman_active": true, "kinetic_energy": "O 65%, F 28%", "motion": "shifts H₂O groups"}, {"frequency_cm-1": 443, "symmetry": "Ag", "relative_intensity": null, "raman_active": true, "kinetic_energy": "F 74%, H 24%", "motion": "stretches Zr–F"}, {"frequency_cm-1": 443, "symmetry": "Bu (⊥ b)", "relative_intensity": 17, "raman_active": false, "kinetic_energy": "O 44%, F 17%, H 16%", "motion": "stretches Cu–O"}, {"frequency_cm-1": 449, "symmetry": "Au (∥ b)", "relative_intensity": 0, "raman_active": false, "kinetic_energy": "F 44%, O 25%", "motion": "stretches Zr–F"}, {"frequency_cm-1": 450, "symmetry": "Bg", "relative_intensity": null, "raman_active": true, "kinetic_energy": "F 81%, O 15%", "motion": "stretches Zr–F"}, {"frequency_cm-1": 453, "symmetry": "Bu (⊥ b)", "relative_intensity": 15, "raman_active": false, "kinetic_energy": "H 39%, F 25%, O 18%"}, {"frequency_cm-1": 453, "symmetry": "Au (∥ b)", "relative_intensity": 11, "raman_active": false, "kinetic_energy": "F 41%, O 22%", "motion": "stretches Zr–F"}, {"frequency_cm-1": 456, "symmetry": "Au (∥ b)", "relative_intensity": 9, "raman_active": false, "kinetic_energy": "F 37%, O 25%", "motion": "stretches Zr–F and Cu–O"}, {"frequency_cm-1": 462, "symmetry": "Bu (⊥ b)", "relative_intensity": 3, "raman_active": false, "kinetic_energy": "O 40%, F 21%, H 16%", "motion": "stretches Cu–O and Zr–F"}, {"frequency_cm-1": 471, "symmetry": "Ag", "relative_intensity": null, "raman_active": true, "kinetic_energy": "H 60%, F 30%", "motion": "turns H₂O groups"}, {"frequency_cm-1": 483, "symmetry": "Au (∥ b)", "relative_intensity": 0, "raman_active": false, "kinetic_energy": "O 62%, Cu 23%", "motion": "shifts H₂O groups"}, {"frequency_cm-1": 484, "symmetry": "Bu (⊥ b)", "relative_intensity": 2, "raman_active": false, "kinetic_energy": "H 41%, F 29%, O 15%"}, {"frequency_cm-1": 487, "symmetry": "Bg", "relative_intensity": null, "raman_active": true, "kinetic_energy": "F 88%", "motion": "stretches Zr–F"}, {"frequency_cm-1": 493, "symmetry": "Ag", "relative_intensity": null, "raman_active": true, "kinetic_energy": "F 71%, H 16%", "motion": "stretches Zr–F"}, {"frequency_cm-1": 495, "symmetry": "Bu (⊥ b)", "relative_intensity": 12, "raman_active": false, "kinetic_energy": "F 41%, H 21%, Zr 16%", "motion": "stretches Zr–F"}, {"frequency_cm-1": 501, "symmetry": "Au (∥ b)", "relative_intensity": 3, "raman_active": false, "kinetic_energy": "F 53%, H 29%, Zr 16%", "motion": "stretches Zr–F"}, {"frequency_cm-1": 507, "symmetry": "Bg", "relative_intensity": null, "raman_active": true, "kinetic_energy": "H 91%", "motion": "turns H₂O groups"}, {"frequency_cm-1": 518, "symmetry": "Ag", "relative_intensity": null, "raman_active": true, "kinetic_energy": "H 94%", "motion": "turns H₂O groups"}, {"frequency_cm-1": 526, "symmetry": "Bu (⊥ b)", "relative_intensity": 12, "raman_active": false, "kinetic_energy": "F 48%, H 29%, Zr 21%", "motion": "stretches Zr–F"}, {"frequency_cm-1": 541, "symmetry": "Au (∥ b)", "relative_intensity": 0, "raman_active": false, "kinetic_energy": "H 50%, F 32%, Zr 16%", "motion": "stretches Zr–F"}, {"frequency_cm-1": 545, "symmetry": "Au (∥ b)", "relative_intensity": 2, "raman_active": false, "kinetic_energy": "H 82%", "motion": "turns H₂O groups"}, {"frequency_cm-1": 549, "symmetry": "Bg", "relative_intensity": null, "raman_active": true, "kinetic_energy": "H 92%", "motion": "turns H₂O groups"}, {"frequency_cm-1": 561, "symmetry": "Bu (⊥ b)", "relative_intensity": 6, "raman_active": false, "kinetic_energy": "H 48%, F 31%", "motion": "stretches Zr–F"}, {"frequency_cm-1": 591, "symmetry": "Ag", "relative_intensity": null, "raman_active": true, "kinetic_energy": "F 94%", "motion": "stretches Zr–F"}, {"frequency_cm-1": 595, "symmetry": "Bg", "relative_intensity": null, "raman_active": true, "kinetic_energy": "F 96%", "motion": "stretches Zr–F"}, {"frequency_cm-1": 703, "symmetry": "Bu (⊥ b)", "relative_intensity": 19, "raman_active": false, "kinetic_energy": "H 88%", "motion": "turns H₂O groups"}, {"frequency_cm-1": 708, "symmetry": "Ag", "relative_intensity": null, "raman_active": true, "kinetic_energy": "H 89%", "motion": "turns H₂O groups"}, {"frequency_cm-1": 738, "symmetry": "Au (∥ b)", "relative_intensity": 6, "raman_active": false, "kinetic_energy": "H 89%", "motion": "turns H₂O groups"}, {"frequency_cm-1": 740, "symmetry": "Bg", "relative_intensity": null, "raman_active": true, "kinetic_energy": "H 91%", "motion": "turns H₂O groups"}, {"frequency_cm-1": 752, "symmetry": "Au (∥ b)", "relative_intensity": 4, "raman_active": false, "kinetic_energy": "H 91%", "motion": "turns H₂O groups"}, {"frequency_cm-1": 769, "symmetry": "Bu (⊥ b)", "relative_intensity": 7, "raman_active": false, "kinetic_energy": "H 91%", "motion": "turns H₂O groups"}, {"frequency_cm-1": 770, "symmetry": "Bg", "relative_intensity": null, "raman_active": true, "kinetic_energy": "H 90%", "motion": "turns H₂O groups"}, {"frequency_cm-1": 773, "symmetry": "Ag", "relative_intensity": null, "raman_active": true, "kinetic_energy": "H 91%", "motion": "turns H₂O groups"}, {"frequency_cm-1": 789, "symmetry": "Bg", "relative_intensity": null, "raman_active": true, "kinetic_energy": "H 95%", "motion": "turns H₂O groups"}, {"frequency_cm-1": 798, "symmetry": "Ag", "relative_intensity": null, "raman_active": true, "kinetic_energy": "H 97%", "motion": "turns H₂O groups"}, {"frequency_cm-1": 821, "symmetry": "Au (∥ b)", "relative_intensity": 0, "raman_active": false, "kinetic_energy": "H 90%", "motion": "turns H₂O groups"}, {"frequency_cm-1": 850, "symmetry": "Bu (⊥ b)", "relative_intensity": 0, "raman_active": false, "kinetic_energy": "H 92%", "motion": "turns H₂O groups"}, {"frequency_cm-1": 858, "symmetry": "Bg", "relative_intensity": null, "raman_active": true, "kinetic_energy": "H 94%", "motion": "turns H₂O groups"}, {"frequency_cm-1": 864, "symmetry": "Au (∥ b)", "relative_intensity": 0, "raman_active": false, "kinetic_energy": "H 94%", "motion": "turns H₂O groups"}, {"frequency_cm-1": 869, "symmetry": "Bu (⊥ b)", "relative_intensity": 5, "raman_active": false, "kinetic_energy": "H 93%", "motion": "turns H₂O groups"}, {"frequency_cm-1": 873, "symmetry": "Ag", "relative_intensity": null, "raman_active": true, "kinetic_energy": "H 94%", "motion": "turns H₂O groups"}, {"frequency_cm-1": 1635, "symmetry": "Bu (⊥ b)", "relative_intensity": 1, "raman_active": false, "kinetic_energy": "H 93%", "motion": "bends H₂O groups"}, {"frequency_cm-1": 1638, "symmetry": "Ag", "relative_intensity": null, "raman_active": true, "kinetic_energy": "H 93%", "motion": "bends H₂O groups"}, {"frequency_cm-1": 1656, "symmetry": "Au (∥ b)", "relative_intensity": 8, "raman_active": false, "kinetic_energy": "H 94%", "motion": "bends H₂O groups"}, {"frequency_cm-1": 1665, "symmetry": "Bg", "relative_intensity": null, "raman_active": true, "kinetic_energy": "H 93%", "motion": "bends H₂O groups"}, {"frequency_cm-1": 1669, "symmetry": "Ag", "relative_intensity": null, "raman_active": true, "kinetic_energy": "H 94%", "motion": "bends H₂O groups"}, {"frequency_cm-1": 1673, "symmetry": "Bu (⊥ b)", "relative_intensity": 6, "raman_active": false, "kinetic_energy": "H 94%", "motion": "bends H₂O groups"}, {"frequency_cm-1": 1676, "symmetry": "Au (∥ b)", "relative_intensity": 0, "raman_active": false, "kinetic_energy": "H 94%", "motion": "bends H₂O groups"}, {"frequency_cm-1": 1678, "symmetry": "Bg", "relative_intensity": null, "raman_active": true, "kinetic_energy": "H 94%", "motion": "bends H₂O groups"}, {"frequency_cm-1": 3438, "symmetry": "Au (∥ b)", "relative_intensity": 6, "raman_active": false, "kinetic_energy": "H 96%", "motion": "stretches O–H symmetrically"}, {"frequency_cm-1": 3441, "symmetry": "Bg", "relative_intensity": null, "raman_active": true, "kinetic_energy": "H 96%", "motion": "stretches O–H symmetrically"}, {"frequency_cm-1": 3445, "symmetry": "Bu (⊥ b)", "relative_intensity": 100, "raman_active": false, "kinetic_energy": "H 94%", "motion": "stretches O–H"}, {"frequency_cm-1": 3448, "symmetry": "Ag", "relative_intensity": null, "raman_active": true, "kinetic_energy": "H 94%", "motion": "stretches O–H"}, {"frequency_cm-1": 3453, "symmetry": "Au (∥ b)", "relative_intensity": 53, "raman_active": false, "kinetic_energy": "H 96%", "motion": "stretches O–H symmetrically"}, {"frequency_cm-1": 3474, "symmetry": "Bu (⊥ b)", "relative_intensity": 8, "raman_active": false, "kinetic_energy": "H 94%", "motion": "stretches O–H"}, {"frequency_cm-1": 3480, "symmetry": "Ag", "relative_intensity": null, "raman_active": true, "kinetic_energy": "H 93%", "motion": "stretches O–H antisymmetrically"}, {"frequency_cm-1": 3487, "symmetry": "Bg", "relative_intensity": null, "raman_active": true, "kinetic_energy": "H 95%", "motion": "stretches O–H"}, {"frequency_cm-1": 3499, "symmetry": "Bu (⊥ b)", "relative_intensity": 81, "raman_active": false, "kinetic_energy": "H 94%", "motion": "stretches O–H"}, {"frequency_cm-1": 3504, "symmetry": "Ag", "relative_intensity": null, "raman_active": true, "kinetic_energy": "H 94%", "motion": "stretches O–H"}, {"frequency_cm-1": 3513, "symmetry": "Bu (⊥ b)", "relative_intensity": 25, "raman_active": false, "kinetic_energy": "H 95%", "motion": "stretches O–H"}, {"frequency_cm-1": 3530, "symmetry": "Ag", "relative_intensity": null, "raman_active": true, "kinetic_energy": "H 96%", "motion": "stretches O–H"}, {"frequency_cm-1": 3539, "symmetry": "Au (∥ b)", "relative_intensity": 44, "raman_active": false, "kinetic_energy": "H 92%", "motion": "stretches O–H antisymmetrically"}, {"frequency_cm-1": 3543, "symmetry": "Bg", "relative_intensity": null, "raman_active": true, "kinetic_energy": "H 93%", "motion": "stretches O–H antisymmetrically"}, {"frequency_cm-1": 3544, "symmetry": "Au (∥ b)", "relative_intensity": 17, "raman_active": false, "kinetic_energy": "H 93%", "motion": "stretches O–H antisymmetrically"}, {"frequency_cm-1": 3582, "symmetry": "Bg", "relative_intensity": null, "raman_active": true, "kinetic_energy": "H 93%", "motion": "stretches O–H antisymmetrically"}]}, "ground_state": {"method": "r²SCAN+rVV10", "program": "dft", "energy_above_hull_meV_per_atom": 8, "magnetic_order": "ferromagnetic", "kind_of_order_is_decided_in_this_method": false}, "notes_on_the_results": {"notes": ["The second strongest line, at 3499 cm⁻¹, is 81% as strong as the strongest, so a small error could make them change places.", "The Born charges, as means over directions and each element's atoms, are 1.93 for Cu, 4.62 for Zr, −0.94 for O, 0.58 for H and −1.24 for F. A line's dipole needn't follow from the mean Born charges, since their principal values run from −1.21 to −0.62 for O, from 0.28 to 1.21 for H and from −2.24 to −0.66 for F.", "The remaining notes are on the crystal's structure and ground state.", "The magnetic order is undecided, since the lowest states are too close to rank with confidence.", "The gap depends on the order: in r²SCAN+rVV10 and on the same k-points, another state, with opposed spins and no net moment, has a gap that is 0.08 eV wider."]}, "run_times": {"this_property": ["r²SCAN+rVV10 finite-difference Γ-point phonons with their ground state (40 atoms, 40 k-points, spin-polarised): 12 min on 16 vCPUs (AMD EPYC).", "r²SCAN+rVV10 single point with Berry-phase polarisation, 61 runs (40 atoms, 72 k-points, spin-polarised): 20 to 91 s each on 16 vCPUs, summing to 39 min.", "HSE06 single point (40 atoms, 12 k-points, spin-polarised): 41 s on 16 vCPUs (Intel Xeon).", "HSE06 DFPT permittivity and Born charges with their ground state (40 atoms, 12 k-points, further k-points of its own for the field's response, spin-polarised): 5.8 min on 32 vCPUs (Intel Xeon).", "Together these used 17 vCPU-hours."]}}